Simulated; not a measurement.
{"formula": "GdB3O6", "space_group": "C2/c", "property": "dielectric response", "method": {"name": "r²SCAN finite displacements for the vibrations and the Born charges, by forces and Berry phases, and HSE06 perturbation theory for the electronic permittivity, at 0 K, in its magnetic order", "program": "dft", "known_error": "In our tests of this method on magnetic insulators in which HSE06 gave a value, most of them with a U, the electronic permittivity was typically 5% from the measured one (12 crystals, whose mean errors reached 10%), and the static one typically 7% (15, many measured at room temperature, whose mean errors reached 21%)."}, "notes": ["Perturbation theory here doesn't take r²SCAN with spin, so the electronic permittivity is HSE06's, on the same structure.", "The indices and the reflectance, at normal incidence, hold well below the gap and above the vibrations, and the polarisability is by Clausius and Mossotti's relation. A single permittivity is a mean over directions, and the single index and the reflectance follow from the mean electronic permittivity. The principal indices are listed lowest first, and the birefringence is their spread.", "Tensors have x along a and y in the plane of a and b, and a Born tensor is that of the atom at its site's listed position, with a row for each direction of the field. An element's sites are numbered in the structure's order.", "The listed frequencies are harmonic, at Γ and transverse, with each degenerate set given once. Stability away from Γ wasn't calculated.", "The remaining notes are on the crystal's structure and ground state.", "The gap in r²SCAN is typically 20 to 30% too narrow, by our tests.", "r²SCAN can choose the wrong magnetic order, or give one to a crystal that really has none."], "caution": "The crystal's structure or ground state is in some doubt; see the notes after the results.", "values": {"static_permittivity": 8.92, "electronic_permittivity": 3.08, "ionic_permittivity": 5.84, "refractive_index": 1.76, "principal_refractive_indices": [1.701, 1.775, 1.788], "birefringence": 0.087, "reflectance_below_the_gap": 0.075, "electronic_polarisability_Å3_per_formula_unit": 9.58, "static_permittivity_tensor": [[8.86, 0, 0.75], [0, 9.02, 0], [0.75, 0, 8.89]], "electronic_permittivity_tensor": [[3.01, 0, 0.13], [0, 3.2, 0], [0.13, 0, 3.04]], "born_charges_e": [{"site": "Gd", "mean": 4.02, "tensor": [[3.99, 0, 0.16], [0, 3.94, 0], [0.17, 0, 4.12]]}, {"site": "B1", "mean": 2.64, "tensor": [[2.57, 0, 0.09], [0, 2.59, 0], [0.09, 0, 2.76]]}, {"site": "B2", "mean": 2.34, "tensor": [[2.0, 0.46, 0.81], [0.45, 3.07, -0.37], [0.79, -0.35, 1.93]]}, {"site": "O1", "mean": -1.86, "tensor": [[-1.73, -0.65, -0.19], [-0.73, -1.96, -0.58], [-0.21, -0.59, -1.89]]}, {"site": "O2", "mean": -1.89, "tensor": [[-1.98, 0.44, -0.36], [0.43, -1.79, 0.36], [-0.31, 0.32, -1.9]]}, {"site": "O3", "mean": -1.91, "tensor": [[-1.57, -0.02, -0.39], [0.03, -2.59, -0.56], [-0.41, -0.6, -1.58]]}], "infrared_active_frequencies_cm-1": [147, 178, 180, 204, 214, 246, 302, 306, 338, 370, 495, 519, 587, 612, 614, 669, 756, 776, 812, 885, 963, 1056, 1111, 1170, 1300, 1400, 1420], "permittivity_that_each_adds": [0.75, 1.04, 1.44, 0.3, 0.45, 0.14, 0.02, 0.04, 0.03, 0.02, 0.03, 0.15, 0.03, 0.11, 0.0, 0.08, 0.01, 0.03, 0.09, 0.24, 0.17, 0.16, 0.05, 0.23, 0.0, 0.02, 0.21], "other_optical_frequencies_cm-1": [99, 99, 137, 140, 173, 181, 208, 218, 258, 260, 360, 366, 453, 523, 532, 548, 549, 637, 668, 754, 768, 818, 936, 937, 1092, 1106, 1197, 1217, 1429, 1440], "highest_polar_longitudinal_frequency_cm-1": 1580}, "structure": {"cell": {"a": 9.686, "b": 8.031, "c": 6.251, "beta": 126.31}, "sites": [["Gd", "4e", 0, 0.2021, 0.25], ["B", "4e", 0, 0.7794, 0.25], ["B", "8f", 0.2255, 0.4354, 0.0879], ["O", "8f", 0.1014, 0.3136, -0.0048], ["O", "8f", 0.1048, 0.1106, 0.7079], ["O", "8f", 0.2009, 0.408, 0.5046]], "relaxed_in": "r²SCAN", "starting_structure": "a measured one from the Crystallography Open Database"}, "ground_state": {"method": "r²SCAN", "program": "dft", "energy_above_hull_meV_per_atom": 2, "magnetic_order": "ferromagnetic", "kind_of_order_is_decided_in_this_method": false}, "notes_on_the_results": {"notes": ["Of the 5.84 that the ions add to the mean permittivity, 1.44 comes from the vibration at 180 cm⁻¹ (kinetic energy 44% Gd, 43% O and 13% B), 1.04 from that at 178 cm⁻¹ (53% O, 33% Gd and 13% B) and 0.75 from that at 147 cm⁻¹ (54% O, 34% Gd and 12% B). The polar vibrations' mean frequency, weighted by what each adds and taken over inverse squares, is 208 cm⁻¹.", "The lowest optical vibration's kinetic energy is 68% Gd and 29% O, and the highest one's 72% B and 28% O.", "The structure's symmetry forbids piezoelectricity.", "For comparison, the crystal was relaxed again and calculated wholly in PBEsol. Its volume there is 1.0% smaller. Its gap on the k-mesh is then 3.04 eV. That gives a mean electronic permittivity of 3.49 and a static one of 9.75, with the lowest vibration at 99 cm⁻¹. That relaxation, and any run in PBEsol with phonons or Berry phases, count in this record's times, but not in its values.", "The remaining notes are on the crystal's structure and ground state.", "The magnetic order is undecided, since the lowest states are too close to rank with confidence.", "The gap depends on the order: in r²SCAN and on the same k-points, another state, with opposed spins and no net moment, has a gap that is 0.08 eV wider."]}, "run_times": {"this_property": ["r²SCAN finite-difference Γ-point phonons with their ground state (20 atoms, 45 k-points, spin-polarised): 3.5 min on 16 vCPUs (AMD EPYC).", "r²SCAN single point with Berry-phase polarisation (20 atoms, 4×4×4 k-mesh, spin-polarised): 20 s on 4 vCPUs (AMD EPYC).", "r²SCAN single point with Berry-phase polarisation, 30 runs (20 atoms, 4×4×4 k-mesh, spin-polarised): 10 to 21 s each on 16 vCPUs (AMD EPYC), summing to 6.9 min.", "HSE06 single point (20 atoms, 16 k-points, spin-polarised): 16 s on 16 vCPUs (AMD EPYC).", "HSE06 DFPT permittivity and Born charges with their ground state (20 atoms, 16 k-points, further k-points of its own for the field's response, spin-polarised): 4.2 min on 16 vCPUs (AMD EPYC).", "PBEsol single point (20 atoms, 45 k-points, spin-polarised): 13 s on 4 vCPUs (AMD EPYC).", "PBEsol single point (20 atoms, 6×6×6 k-mesh, spin-polarised): 12 s on 16 vCPUs (AMD EPYC).", "PBEsol relaxation (20 atoms, 45 k-points, spin-polarised, 6 steps): 9 s on 16 vCPUs (AMD EPYC).", "PBEsol single point with band energies, 3 runs (20 atoms, 6×6×6 k-mesh, spin-polarised): from 14 s (bands at 9 k-points) to 23 s (bands at 118 k-points) on 16 vCPUs, summing to 55 s.", "PBEsol DFPT Γ-point phonons, permittivity and Born charges with their ground state (20 atoms, 45 k-points, further k-points of its own for the field's response, spin-polarised): 66 s on 16 vCPUs (AMD EPYC).", "Together these used 4.6 vCPU-hours."]}}